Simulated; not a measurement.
{"formula": "ZnGeN2", "space_group": "Pna2_1", "property": "vacancy", "of": {"defect": "N vacancy", "site": ["N", "4a", 0.0661, 0.61, 0.3596], "charge": 0}, "method": {"name": "r²SCAN supercell, relaxed in a fixed cell", "program": "dft", "known_error": "In 25 pure metals the vacancy's energy was 0.3 eV from the measured one on average and up to 1.1 eV off, and five vacancies other than O's in compounds with a gap were 0.2 to 1.1 eV too low; no alloy or metallic compound was checked, and of magnetic compounds only two oxides, whose O vacancies were 0.3 and 0.9 eV too high."}, "notes": ["It is in a supercell of 128 atoms that repeats every 12.2 Å.", "In the compound the chemical potential of N is at most its element's, and wherever it is lower, the vacancy costs less by as much.", "Only the neutral defect was calculated, though in a crystal with a gap a charged one may cost less.", "An element's sites are numbered in the order in which the structure lists them.", "The remaining notes are on the crystal's structure and ground state.", "The gap in r²SCAN is typically 20 to 30% too narrow, by our tests."], "values": {"formation_energy_with_its_atom_put_in_its_element_eV": 3.18, "the_same_with_no_atom_moved_eV": 3.49, "element_as": "N₂ molecules", "change_of_net_moment_muB": 1.0}, "structure": {"cell": {"a": 5.447, "b": 6.425, "c": 5.187}, "sites": [["Zn", "4a", 0.0837, 0.1245, 0], ["Ge", "4a", 0.0766, 0.6254, 0.0009], ["N", "4a", 0.0661, 0.61, 0.3596], ["N", "4a", 0.0979, 0.1403, 0.393]], "relaxed_in": "r²SCAN", "starting_structure": "a measured one from the Crystallography Open Database"}, "ground_state": {"method": "r²SCAN", "program": "dft", "energy_above_hull_meV_per_atom": 0, "magnetic_order": "none"}, "notes_on_the_results": {"notes": ["Of the sites that DFT relaxed, the cheapest is N1.", "Relaxing moves the nearest atoms: 2 Ge by 0.08 Å inwards on average; 2 Zn by 0.02 Å outwards on average.", "The crystal's gap in r²SCAN is 2.30 eV, and the vacancy leaves 1.0 electrons in it, about 1.7 eV above the valence band.", "A learned potential (PET-OMat) gave DFT its first guesses, and found no other low minimum by pushing the atoms around this vacancy. Also relaxed: N2, 0.04 eV higher (its largest move is Ge's 0.14 Å and its highest filled level lies about 1.8 eV above the valence band)."]}, "run_times": {"this_property": ["The learned potential PET-OMat, relaxations of a supercell with a vacancy (127 atoms, 2 defect positions): 83 s on 16 vCPUs (AMD EPYC).", "r²SCAN relaxation in a fixed cell, 5 runs (4 k-points): from 2.1 min (128 atoms, 4 steps) to 15 min (127 atoms, 9 steps) on 16 vCPUs, summing to 43 min.", "r²SCAN single point, 8 runs (127 atoms, spin-polarised): from 2.0 min (4 k-points) to 20 min (16 k-points) on 16 vCPUs, summing to 59 min.", "r²SCAN single point, 2 runs (16 atoms): 5 s (32 k-points) and 11 s (128 k-points) on 4 vCPUs (AMD EPYC).", "Together these used 27 vCPU-hours.", "Its runs, timed or not, include those on the perfect crystal, but not any shared ones behind its element's energy."]}}